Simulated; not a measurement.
{"formula": "Ga8SbAs7", "space_group": "F-43m", "property": "relaxed structure and formation energy", "method": {"name": "r²SCAN", "program": "dft", "known_error": "On compounds other than oxides and halides in our tests, it missed measured formation enthalpies by 0.06 eV per atom and volumes by 1.6% on average. Its competing phases and elements may have used one too. Put on one zero, their energies agreed within 0.13 meV per atom in nine of ten, but about one magnetic run in fifty ended in another state."}, "notes": ["A learned potential took the relaxation's first steps, and DFT finished it. No distortion of lower symmetry was looked for, except any that an order of spins or orbitals brings, so the crystal may be unstable against one.", "The values with spin–orbit coupling rest on a further run, with no atom moved. All the others leave it out.", "The hull is built from a list of measured and predicted phases of these elements, in the same method. Most of those were relaxed by a learned potential and then loosely by DFT, which in a few left the potential's cell as it was.", "A label such as Ga1 counts that element's sites, in the structure's order.", "Our list of phases has no other structure of this formula, so none was compared.", "With spin–orbit coupling a gap in r²SCAN is usually too narrow, so it needn't be nearer the real one than the gap without."], "caution": "Some of these results are doubtful; see the notes after them.", "values": {"formation_energy_eV_per_atom": -0.408, "energy_above_hull_meV_per_atom": 18, "cohesive_energy_eV_per_atom": 3.24, "band_gap_eV": 0.55, "density_g_per_cm3": 5.32, "volume_Å3_per_atom": 23.48, "magnetic_order": "none", "formation_energy_with_spin_orbit_eV_per_atom": -0.408, "band_gap_with_spin_orbit_eV": 0.41, "dimensions_of_bonding": 3, "is_polar": false, "nearest_neighbours_Å": {"Ga–As": 2.45, "Ga–Sb": 2.57}, "neighbours": {"Ga1": "3 As at 2.45 Å and 1 Sb at 2.57 Å [GaAs₃Sb tetrahedron]", "Ga2": "4 As (1 at 2.47 and 3 at 2.48 Å) [GaAs₄ tetrahedron]", "Sb": "4 Ga at 2.57 Å [tetrahedron]", "As1": "4 Ga at 2.47 Å", "As2": "4 Ga (2 at 2.45 and 2 at 2.48 Å)"}, "shortest_distances_of_other_pairs_Å": {"Ga–Ga": 3.9}, "lowest_mixture_of_other_formulas": [{"formula": "GaAs", "space_group": "F-43m", "share_of_atoms": 0.875, "formation_energy_eV_per_atom": -0.454, "structure_is_from": "the Materials Project"}, {"formula": "GaSb", "space_group": "F-43m", "share_of_atoms": 0.125, "formation_energy_eV_per_atom": -0.235, "structure_is_from": "the Materials Project"}], "energy_above_that_mixture_meV_per_atom": 18}, "structure": {"cell": {"a": 11.455}, "sites": [["Ga", "16e", 0.1295, 0.1295, 0.1295], ["Ga", "16e", 0.6247, 0.6247, 0.6247], ["Sb", "4a", 0, 0, 0], ["As", "4b", 0.5, 0.5, 0.5], ["As", "24g", 0.0001, 0.25, 0.25]], "relaxed_in": "r²SCAN", "before_relaxation": {"source": "an ordered model of a disordered alloy, made by putting other elements into a structure from the Materials Project or the Crystallography Open Database and relaxing it with the learned potential PET-OMat", "space_group": "F-43m", "cell": {"a": 11.631}, "sites": [["Ga", "16e", 0.1295, 0.1295, 0.1295], ["Ga", "16e", 0.6246, 0.6246, 0.6246], ["Sb", "4a", 0, 0, 0], ["As", "4b", 0.5, 0.5, 0.5], ["As", "24g", 0.0002, 0.25, 0.25]]}}, "notes_on_the_results": {"notes": ["Through its 3 As, Ga1 shares corners with 9 Ga (Ga–As–Ga 106 to 110°). Through its 4 As, Ga2 shares corners with 12 Ga (Ga–As–Ga 109 to 110°). That count leaves out Sb.", "The formation energy is relative to α-Ga, rhombohedral Sb and black As (not its usual form).", "No moments survive from a start with parallel spins.", "Whether the band gap is direct is left open, since the calculated cell is nearly 8 copies of a smaller one, whose bands it folds together.", "Without spin–orbit coupling, a narrow gap in r²SCAN of a compound of Sb, Te, Hg or Tl can be too wide as well as too narrow."]}, "run_times": {"relaxation_and_ground_state": ["The learned potential PET-MAD, first guess at the structure, which DFT may not use (16 atoms): 13 s on 4 vCPUs (AMD EPYC).", "r²SCAN single point, 3 runs (16 atoms): from 6 s (3×3×3 k-mesh) to 16 s (3×3×3 k-mesh, spin-polarised) on 4 vCPUs (AMD EPYC), summing to 37 s.", "r²SCAN relaxation (16 atoms, 4×4×4 k-mesh, 4 steps): 20 s on 4 vCPUs (AMD EPYC).", "r²SCAN single point with band energies, 2 runs (16 atoms, 4×4×4 k-mesh): 10 s (bands at 2 k-points) and 21 s (bands at 32 k-points) on 4 vCPUs (AMD EPYC).", "r²SCAN+SOC single point with band energies, 2 runs (16 atoms, 3×3×3 k-mesh): 9 s (bands at 7 k-points) and 12 s (with a search for the band edges over many further k-points) on 16 vCPUs (AMD EPYC).", "Together these used 12 vCPU-minutes."]}}